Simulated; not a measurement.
{"formula": "BaIn2ZrF8", "space_group": "P2/m", "property": "refractive index and optical absorption", "method": {"name": "r²SCAN by independent particles, moved to HSE06's gap, without excitons, local fields, phonons or spin–orbit coupling", "program": "dft", "known_error": "In our tests on 54 crystals with direct gaps over 1.2 eV, it missed the refractive index measured below the gap by 3% on average, while Abbe numbers were about a quarter too high, and absorption near the edge was often only half the measured."}, "notes": ["The onsets share the error of HSE06's gap. In our tests on 31 oxides and halides of Zn, Cd, Ga, In, Ge, Sn or Sb, HSE06's gap was nearly always narrower than the measured one, by 0.55 eV on average.", "Coordinates of k are in the reciprocal axes of the conventional cell.", "The remaining notes are on the crystal's structure and ground state.", "The gap of a halide in r²SCAN is typically 25 to 35% too narrow, by our tests."], "values": {"refractive_index_at_long_wavelengths": 1.75, "electronic_permittivity": 3.05, "refractive_index_at_589_nm": 1.81, "refractive_index_at_589_nm_by_polarisation": {"at 15° from c": 1.73, "along b": 1.83, "at 18° from a": 1.86}, "birefringence_at_long_wavelengths": 0.092, "birefringence_at_589_nm": 0.136, "abbe_number": 16, "onset_of_direct_absorption_at_1_per_μm_eV": 3.82, "onset_above_band_gap_eV": 0.75, "onset_of_direct_absorption_at_10_per_μm_eV": 4.01, "direct_absorption_at_589_nm_per_μm": 0, "efficiency_of_an_ideal_solar_cell_0.5_μm_thick_by_direct_absorption_percent": 0.5}, "structure": {"cell": {"a": 4.401, "b": 7.918, "c": 6.483, "beta": 93.52}, "sites": [["Ba", "1a", 0, 0, 0], ["In", "2l", 0.5, 0.2493, 0.5], ["Zr", "1b", 0, 0.5, 0], ["F", "2m", 0.4981, 0, 0.2471], ["F", "2n", 0.389, 0.5, 0.1775], ["F", "4o", 0.101, 0.3014, 0.8141]], "relaxed_in": "r²SCAN", "starting_structure": "a calculated one from the Alexandria database"}, "ground_state": {"method": "r²SCAN", "program": "dft", "energy_above_hull_meV_per_atom": 141, "magnetic_order": "none"}, "notes_on_the_results": {"notes": ["Every transition is moved up by 0.62 eV, which makes the least direct gap 3.17 eV, as in HSE06. The band gap in HSE06 is 3.07 eV, and without phonons nothing is absorbed between the two.", "The transition across r²SCAN's least direct gap, at the zone-boundary point k = (0.5, 0, 0), is forbidden or nearly so: its Kane energy 2|p|²/m is under 0.01 eV. The first transition at that point whose mean Kane energy is 1 eV or more lies 0.67 eV higher.", "Direct absorption that is under 1 per μm, but can still matter in a thick piece, begins at the least direct gap of 3.17 eV.", "Some polarisation reaches 1 per μm at 3.78 eV, and at 4.46 eV all of them do, a spread of 0.68 eV. The first polarisation lies nearly perpendicular to the bc plane and the last at 5° from c, 88° apart.", "Up to 10 eV, the mean ε₂, smoothed by 0.1 eV, has peaks of 3.1 at 4.3 eV, 2.7 at 5.1 eV, 2.3 at 6.9 eV and 2.5 at 9.4 eV.", "Sunlight (AM1.5G) offers 1.5 mA/cm² above the band gap of 3.07 eV, of which a film 500 nm thick on a mirror, with no reflection at its front, absorbs 0.2 by direct transitions. With only the radiative loss of a perfect absorber with that gap, a film's efficiency would be 0.5%."]}, "run_times": {"this_property": ["HSE06 single point with band energies (12 atoms, 40 k-points, bands at 4 k-points): 15 s on 16 vCPUs (AMD EPYC).", "r²SCAN single point with independent-particle optics (12 atoms, 84 k-points, 107 bands, k·p interpolation between the k-points): 54 s on 4 vCPUs (AMD EPYC).", "r²SCAN single point with independent-particle optics (12 atoms, 84 k-points, 1 k-point for the optics, 32 empty bands): 20 s on 4 vCPUs (AMD EPYC).", "Together these used 8.9 vCPU-minutes."]}}